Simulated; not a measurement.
{"formula": "K3Sr2NpO6", "space_group": "C2/m", "property": "Bader charges", "method": {"name": "r²SCAN+U (U = 1 eV on Np), with Bader's analysis of the density", "program": "our DFT code", "known_error": "In our tests on over 100 crystals, our DFT code's and VASP's mean charges of an element differed by 0.01 e in the median, and by about 0.3 e at most, in perchlorates, where our DFT code's match a calculation with all the electrons."}, "notes": ["A Bader charge is not an oxidation state: in a salt it's usually smaller, and in an alloy it also counts how the atoms share the space.", "Our own script averages the atoms' charges, and gives any maximum of the density on a bond between two like atoms of a non-metal or metalloid to those atoms.", "The values leave out spin–orbit coupling.", "The remaining notes are on the crystal's structure and ground state.", "The ground state's moments on neptunium are the spins alone, without the orbital moments that spin–orbit coupling brings. The real moments on neptunium, and their order, may be quite different, or they may vanish.", "With spin–orbit coupling a gap in r²SCAN+U is usually too narrow, so it needn't be nearer the real one than the gap without.", "r²SCAN+U can choose the wrong magnetic order, or give one to a crystal that really has none."], "caution": "The crystal's structure or ground state is in some doubt; see the notes after the results.", "values": {"mean_charges_e": {"K": 0.81, "Sr": 1.56, "Np": 2.59, "O": -1.36}, "mean_basin_volumes_Å3": {"K": 19.7, "Sr": 17.2, "Np": 15.5, "O": 16.9}}, "structure": {"cell": {"a": 6.287, "b": 10.838, "c": 6.517, "beta": 108.7}, "sites": [["K", "2a", 0, 0, 0], ["K", "4g", 0, 0.333, 0], ["Sr", "4h", 0, 0.1669, 0.5], ["Np", "2d", 0, 0.5, 0.5], ["O", "4i", 0.2734, 0, 0.6907], ["O", "8j", 0.2119, 0.3548, 0.6943]], "relaxed_in": "r²SCAN+U (U = 1 eV on Np)", "starting_structure": "a calculated one from the Alexandria database"}, "ground_state": {"method": "r²SCAN+U", "program": "our DFT code", "energy_above_hull_meV_per_atom": 0, "magnetic_order": "ferromagnetic", "kind_of_order_is_decided_in_this_method": false}, "notes_on_the_results": {"notes": ["The remaining notes are on the crystal's structure and ground state.", "The magnetic order is undecided, since the lowest states are too close to rank with confidence.", "The gap depends on the order: in r²SCAN+U and on the same k-points, another state, with opposed spins and no net moment, has a gap that is 0.08 eV wider."]}, "run_times": {"this_property": ["Our DFT code, r²SCAN+U single point with Bader charges (12 atoms, 192 k-points, spin-polarised): 43 s on 16 vCPUs (Intel Xeon)."]}}